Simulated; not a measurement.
{"formula": "BaCuSb", "space_group": "I4_1md", "property": "effective masses", "method": {"name": "r²SCAN+rVV10 without spin–orbit coupling or phonons, as the bare bands' conductivity masses, averaged over each edge's carriers at 300 K", "program": "The DFT code and BoltzTraP2 26.3.1"}, "notes": ["A carrier's mass is the harmonic mean over directions.", "The distance to the next band is the least at one k-point, among the states within 0.1 eV of the edge.", "A density-of-states mass gives the effective density of states at 300 K, and can lie under the conductivity mass where a band isn't parabolic.", "Spin–orbit coupling on its heavy atoms can change the masses markedly.", "Coordinates of k are in the reciprocal axes of the conventional cell."], "caution": "Some of these results are doubtful; see the notes after them.", "values": {"electron_mass_mₑ": 0.17, "electron_masses_by_direction_mₑ": {"in the ab plane": 0.16, "along c": 0.19}, "electron_density_of_states_mass_mₑ": 0.15, "effective_density_of_conduction_states_at_300_K_per_cm3": 1.4e+18, "conduction_bottom_at": "Γ", "distance_to_the_next_conduction_band_eV": 0.91, "hole_mass_mₑ": 0.46, "hole_masses_by_direction_mₑ": {"in the ab plane": 1.1, "along c": 0.22}, "hole_density_of_states_mass_mₑ": 3.0, "effective_density_of_valence_states_at_300_K_per_cm3": 1.3e+20, "valence_top_at": "near k = (0.18, 0.02, 0)", "distance_to_the_next_valence_band_eV": 0.22}, "structure": {"cell": {"a": 4.653, "c": 15.781}, "sites": [["Ba", "4a", 0, 0, 0], ["Cu", "4a", 0, 0, 0.4142], ["Sb", "4a", 0, 0, 0.582]], "relaxed_in": "r²SCAN+rVV10", "starting_structure": "a calculated one from the Alexandria database"}, "ground_state": {"method": "r²SCAN+rVV10", "program": "dft", "energy_above_hull_meV_per_atom": 40, "magnetic_order": "none"}, "notes_on_the_results": {"notes": ["The gap of these bands, 0.36 eV, is well under HSE06's with spin–orbit coupling, 0.73, so a light band's mass is probably too light.", "The remaining notes are on the crystal's structure and ground state.", "The crystal lies 40 meV per atom above another structure of this formula, one from the Materials Project in space group P6_3/mmc.", "In r²SCAN+rVV10, a gap as narrow as this crystal's is often half the real one, or less."], "on_the_method": {"known_error": "These bands' gap is far from HSE06's, which our tests don't cover, and a light band's mass can then be off by a factor of two or more."}}, "run_times": {"this_property": ["r²SCAN+rVV10 single point with band energies, 2 runs (6 atoms, 147 k-points): 10 s (bands at 1 k-point) and 16 s (bands at 48 k-points) on 4 vCPUs (Intel Xeon).", "r²SCAN+rVV10 single point with band energies, 5 runs (6 atoms, 147 k-points): from 6 s (bands at 256 k-points) to 22 s (bands at 248 k-points) on 16 vCPUs, summing to 77 s.", "BoltzTraP2, band interpolation and Boltzmann transport (6 atoms, 5 bands, 757 irreducible k-points): 26 s on 4 vCPUs (Intel Xeon).", "Together these used 24 vCPU-minutes."]}}